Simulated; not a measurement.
{"formula": "Fe3Pd12Al", "space_group": "P4/mmm", "property": "relaxed structure and formation energy", "method": {"name": "r²SCAN", "program": "dft", "known_error": "On magnetic metals in our tests, it missed measured formation enthalpies by 0.08 eV per atom and volumes by 2% on average. Its competing phases and elements may have used any of our builds. Put on one zero, their energies agreed within 0.13 meV per atom in nine of ten, but about one magnetic run in fifty ended in another state."}, "notes": ["A learned potential took the relaxation's first steps, and DFT finished it. No distortion of lower symmetry was looked for, except any that an order of spins or orbitals brings, so the crystal may be unstable against one.", "The hull is built from a list of measured and predicted phases of these elements, in the same method. Most of those were relaxed by a learned potential and then loosely by DFT, which in a few left the potential's cell as it was.", "In our tests the cohesive energies of 22 transition metals missed by 0.4 eV per atom on average, and a compound carries its elements' errors in proportion.", "The states at the Fermi level are averaged over about 0.1 eV.", "A label such as Fe1 counts that element's sites, in the structure's order.", "The formation energy is relative to ferromagnetic bcc Fe, fcc Pd (ferromagnetic in r²SCAN, unlike the real metal; the moments lower that metal by about 10 meV per Pd atom) and fcc Al.", "Our list of phases has no other structure of this formula, so none was compared.", "r²SCAN puts the magnetic metals Cr, Fe and Co too low in energy beside many of their compounds, so one that has been made can seem unstable, most of all where that element is among its competing phases. In our tests, the formation energies of CoSb, Co₂P, Zr₂Co, HfCo₂, FeGe, FeSi and Cr₃Si lay about 0.1 to 0.2 eV per atom above measured ones, but those of Pt's alloys with Cr or Fe (CrPt₃, FePt, FePt₃ and Fe₃Pt) lay about as far below.", "r²SCAN can give a metal moments that are too large, or that the real one lacks, and can choose the wrong order."], "values": {"formation_energy_eV_per_atom": -0.269, "energy_above_hull_meV_per_atom": 14, "cohesive_energy_eV_per_atom": 4.44, "band_gap_eV": 0.0, "states_at_fermi_level_per_eV_per_atom": 0.49, "unenhanced_sommerfeld_coefficient_mJ_per_K2_per_mol_of_atoms": 1.15, "density_g_per_cm3": 10.6, "volume_Å3_per_atom": 14.41, "magnetic_order": "ferromagnetic", "kind_of_order_is_decided_in_this_method": true, "net_moment_μB_per_formula_unit": 13.41, "dimensions_of_bonding": 3, "is_polar": false, "nearest_neighbours_Å": {"Fe–Pd": 2.71, "Pd–Pd": 2.72, "Pd–Al": 2.73}, "neighbours": {"Fe1 and Fe2": "12 Pd at 2.71 to 2.75 Å [cuboctahedron]", "Pd1, Pd3 and Pd4": "8 Pd at 2.72 to 2.73 Å and 4 Fe at 2.72 to 2.75 Å [cuboctahedron]", "Pd2": "4 Al at 2.73 Å and 8 Pd at 2.74 Å [cuboctahedron]", "Pd5": "2 Fe at 2.71 Å, 8 Pd (6 at 2.73 and 2 at 2.74 Å) and 2 Al at 2.74 Å [cuboctahedron]", "Al": "12 Pd (4 at 2.73 and 8 at 2.74 Å) [cuboctahedron]"}, "shortest_distances_of_other_pairs_Å": {"Fe–Al": 3.83, "Fe–Fe": 3.87, "Al–Al": 3.87}, "lowest_mixture_of_other_formulas": [{"formula": "Fe2Pd7", "space_group": "Fmmm", "share_of_atoms": 0.75, "formation_energy_eV_per_atom": -0.157, "structure_is_by_analogy": true}, {"formula": "Pd2Al", "space_group": "Pnma", "share_of_atoms": 0.188, "formation_energy_eV_per_atom": -0.828, "structure_is_from": "the Materials Project"}, {"formula": "FePd2", "space_group": "I4/mmm", "share_of_atoms": 0.062, "formation_energy_eV_per_atom": -0.161, "structure_is_from": "Alexandria"}], "energy_above_that_mixture_meV_per_atom": 14}, "structure": {"cell": {"a": 3.866, "c": 15.42}, "sites": [["Fe", "1a", 0, 0, 0], ["Fe", "2g", 0, 0, 0.2513], ["Pd", "1c", 0.5, 0.5, 0], ["Pd", "1d", 0.5, 0.5, 0.5], ["Pd", "2h", 0.5, 0.5, 0.249], ["Pd", "4i", 0, 0.5, 0.1244], ["Pd", "4i", 0, 0.5, 0.3741], ["Al", "1b", 0, 0, 0.5]], "relaxed_in": "r²SCAN", "before_relaxation": {"source": "a calculated one from the Alexandria database", "space_group": "P4/mmm", "cell": {"a": 3.898, "c": 15.558}, "sites": [["Fe", "1a", 0, 0, 0], ["Fe", "2g", 0, 0, 0.2513], ["Pd", "1c", 0.5, 0.5, 0], ["Pd", "1d", 0.5, 0.5, 0.5], ["Pd", "2h", 0.5, 0.5, 0.2489], ["Pd", "4i", 0, 0.5, 0.1245], ["Pd", "4i", 0, 0.5, 0.374], ["Al", "1b", 0, 0, 0.5]]}}, "notes_on_the_results": {"notes": ["The relaxed crystal is itself among the listed phases, one from Alexandria."]}, "run_times": {"relaxation_and_ground_state": ["The learned potential PET-OMat, first guess at the structure, which DFT may not use (16 atoms): 8 s on 4 vCPUs (Intel Xeon).", "r²SCAN single point, 4 runs (16 atoms): from 13 s (243 k-points, light settings) to 24 s (200 k-points, spin-polarised, light settings) on 4 vCPUs (AMD EPYC), summing to 73 s.", "r²SCAN single point, 19 runs (spin-polarised): from 7 s (16 atoms, 243 k-points, light settings) to 1.8 min (64 atoms, 64 k-points, light settings) on 16 vCPUs, summing to 10 min.", "r²SCAN relaxation, 2 runs (spin-polarised, 4 steps): 17 s (16 atoms, 196 k-points) and 2.4 min (32 atoms, 576 k-points) on 16 vCPUs.", "r²SCAN single point with band energies (16 atoms, 1,152 k-points, bands at 111 k-points, spin-polarised): 81 s on 16 vCPUs (Intel Xeon).", "Together these used 3.9 vCPU-hours."]}}